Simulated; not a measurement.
{"formula": "Cr5N6", "space_group": "P6_3/mcm", "property": "relaxed structure and formation energy", "method": {"name": "r²SCAN", "program": "dft", "known_error": "On magnetic metals in our tests, it missed measured formation enthalpies by 0.08 eV per atom and volumes by 2% on average. Its competing phases and elements may have used any of our builds. Put on one zero, their energies agreed within 0.13 meV per atom in nine of ten, but about one magnetic run in fifty ended in another state."}, "notes": ["A learned potential took the relaxation's first steps, and DFT finished it. No distortion of lower symmetry was looked for, except any that an order of spins or orbitals brings, so the crystal may be unstable against one.", "The hull is built from a list of measured and predicted phases of these elements, in the same method. Most of those were relaxed by a learned potential and then loosely by DFT, which in a few left the potential's cell as it was.", "In our tests the cohesive energies of 22 transition metals missed by 0.4 eV per atom on average, and a compound carries its elements' errors in proportion.", "A label such as Cr1 counts that element's sites, in the structure's order.", "The formation energy is relative to antiferromagnetic bcc Cr and N₂ molecules.", "Our list of phases has no other structure of this formula, so none was compared.", "r²SCAN can give a metal moments that are too large, or that the real one lacks, and can choose the wrong order."], "caution": "Some of these results are doubtful; see the notes after them.", "structure": {"cell": {"a": 4.691, "c": 10.062}, "sites": [["Cr", "4d", "1/3", "2/3", 0], ["Cr", "6g", 0.3268, 0, 0.25], ["N", "12k", 0.3452, 0, 0.6318]], "relaxed_in": "r²SCAN", "before_relaxation": {"source": "a calculated one from the Open Quantum Materials Database", "space_group": "P6_3/mcm", "cell": {"a": 4.728, "c": 9.895}, "sites": [["Cr", "4d", "1/3", "2/3", 0], ["Cr", "6g", 0.3261, 0, 0.25], ["N", "12k", 0.3433, 0, 0.6291]]}}, "values": {"formation_energy_eV_per_atom": -0.574, "energy_above_hull_meV_per_atom": 211, "cohesive_energy_eV_per_atom": 4.77, "band_gap_eV": 0.0, "states_at_fermi_level_per_eV_per_atom": 0.01, "unenhanced_sommerfeld_coefficient_mJ_per_K2_per_mol_of_atoms": 0.02, "density_g_per_cm3": 5.96, "volume_Å3_per_atom": 8.72, "magnetic_order": "ferrimagnetic", "kind_of_order_is_decided_in_this_method": false, "net_moment_μB_per_formula_unit": 0.0, "dimensions_of_bonding": 3, "is_polar": false, "nearest_neighbours_Å": {"Cr–N": 1.94}, "neighbours": {"Cr1": "6 N at 2.03 Å and 9 Cr (3 at 2.71 and 6 at 2.97 Å) [CrN₆ octahedron, angles 82 to 100°]", "Cr2": "6 N (2 at 1.94 and 4 at 1.98 Å) and 10 Cr (2 at 2.66, 4 at 2.74 and 4 at 2.97 Å) [CrN₆ trigonal prism]", "N": "5 Cr (1 at 1.94, 2 at 1.98 and 2 at 2.03 Å)"}, "lowest_mixture_of_other_formulas": [{"formula": "CrN", "space_group": "Fm-3m", "share_of_atoms": 0.909, "formation_energy_eV_per_atom": -0.862, "structure_is_from": "the Materials Project"}, {"formula": "N2", "space_group": "Pa-3", "share_of_atoms": 0.091, "formation_energy_eV_per_atom": -0.016, "structure_is_from": "the Materials Project"}], "energy_above_that_mixture_meV_per_atom": 211}, "notes_on_the_results": {"notes": ["The states at the Fermi level are averaged over about 0.1 eV. The mesh of k-points doesn't resolve so few, so they and the Sommerfeld coefficient are only rough.", "Another order lies about as low in the rougher runs, and the net moment is small, so the kind of order isn't decided.", "Through its 6 N, Cr1 shares edges with 9 Cr, and corners with 6 Cr (Cr–N–Cr 175°). Through its 6 N, Cr2 shares edges with 10 Cr, and corners with 4 Cr (Cr–N–Cr 175°).", "Any gap is under 0.05 eV, as the valence and conduction bands touch or nearly do. They are at most 0.01 eV apart.", "Its bands, in r²SCAN, touch or overlap only slightly, and that functional can close a real gap."]}, "run_times": {"relaxation_and_ground_state": ["The learned potential PET-OMat, first guess at the structure, which DFT may not use (22 atoms): 8 s on 4 vCPUs (AMD EPYC).", "r²SCAN single point (22 atoms, 75 k-points, spin-polarised): 8 s on 4 vCPUs (Intel Xeon 6975P-C).", "r²SCAN single point, 2 runs (22 atoms, spin-polarised): 14 s (605 k-points) and 39 s (540 k-points) on 16 vCPUs.", "r²SCAN relaxation (22 atoms, 256 k-points, spin-polarised, 6 steps): 17 s on 16 vCPUs (AMD EPYC).", "r²SCAN relaxation (22 atoms, 256 k-points, spin-polarised, 6 steps): 57 s on 4 vCPUs (Intel Xeon 6975P-C).", "r²SCAN single point (22 atoms, 324 k-points, light settings): 14 s on 4 vCPUs (AMD EPYC).", "r²SCAN single point, 61 runs (spin-polarised): from 8 s (22 atoms, 256 k-points, light settings) to 2.2 min (22 atoms, 324 k-points, light settings) on 16 vCPUs (AMD EPYC), summing to 40 min.", "r²SCAN single point, 3 runs (22 atoms, 324 k-points, spin-polarised, light settings): 1.9 to 4.3 min each on 16 vCPUs (AMD EPYC), summing to 10 min.", "r²SCAN relaxation, 7 runs (spin-polarised): from 45 s (22 atoms, 108 k-points, 4 steps) to 2.6 min (22 atoms, 256 k-points, 13 steps) on 16 vCPUs (AMD EPYC), summing to 9.3 min.", "r²SCAN single point with band energies, 4 runs (22 atoms, 540 k-points, spin-polarised): from 46 s (bands at 8 k-points) to 1.7 min (bands at 209 k-points) on 16 vCPUs (AMD EPYC), summing to 4.3 min.", "Together these used 17 vCPU-hours."]}}